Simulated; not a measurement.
{"formula": "YScAg", "space_group": "I4mm", "property": "relaxed structure and formation energy", "method": {"name": "r²SCAN", "program": "dft", "known_error": "On alloys and other crystals with few anions or none in our tests, it missed measured formation enthalpies by 0.05 eV per atom and volumes by 1.5% on average. Its competing phases and elements may have used any of our builds. Put on one zero, their energies agreed within 0.13 meV per atom in nine of ten, but about one magnetic run in fifty ended in another state."}, "notes": ["A learned potential took the relaxation's first steps, and DFT finished it. No distortion of lower symmetry was looked for, except any that an order of spins or orbitals brings, so the crystal may be unstable against one.", "The hull is built from a list of measured and predicted phases of these elements, in the same method. Most of those were relaxed by a learned potential and then loosely by DFT, which in a few left the potential's cell as it was.", "In our tests the cohesive energies of 22 transition metals missed by 0.4 eV per atom on average, and a compound carries its elements' errors in proportion.", "The states at the Fermi level are averaged over about 0.1 eV.", "The formation energy is relative to hcp Y (ferromagnetic in r²SCAN, unlike the real metal; the moments lower that metal by about 40 meV per Y atom), hcp Sc (ferromagnetic in r²SCAN, unlike the real metal; the moments lower that metal by about 40 meV per Sc atom) and fcc Ag.", "Our list of phases has no other structure of this formula, so none was compared.", "r²SCAN can give a metal moments that are too large, or that the real one lacks, and can choose the wrong order."], "caution": "Some of these results are doubtful; see the notes after them.", "values": {"formation_energy_eV_per_atom": -0.158, "energy_above_hull_meV_per_atom": 58, "cohesive_energy_eV_per_atom": 3.83, "band_gap_eV": 0.0, "states_at_fermi_level_per_eV_per_atom": 0.72, "unenhanced_sommerfeld_coefficient_mJ_per_K2_per_mol_of_atoms": 1.7, "density_g_per_cm3": 5.52, "volume_Å3_per_atom": 24.25, "magnetic_order": "ferromagnetic", "kind_of_order_is_decided_in_this_method": false, "net_moment_μB_per_formula_unit": 1.5, "dimensions_of_bonding": 3, "is_polar": true, "nearest_neighbours_Å": {"Sc–Ag": 2.93, "Y–Ag": 3.18}, "neighbours": {"Y": "4 Ag at 3.18 Å, 5 Sc (4 at 3.42 and 1 at 3.51 Å) and 4 Y at 3.52 Å", "Sc": "4 Ag at 2.93 Å, 5 Y (4 at 3.42 and 1 at 3.51 Å) and 4 Sc at 3.52 Å", "Ag": "4 Sc at 2.93 Å, 4 Y at 3.18 Å and 4 Ag at 3.52 Å"}, "lowest_mixture_of_other_formulas": [{"formula": "YAg", "space_group": "Pm-3m", "share_of_atoms": 0.667, "formation_energy_eV_per_atom": -0.323, "structure_is_from": "the Materials Project"}, {"formula": "Sc", "share_of_atoms": 0.333}], "energy_above_that_mixture_meV_per_atom": 58}, "structure": {"cell": {"a": 3.524, "c": 11.716}, "sites": [["Y", "2a", 0, 0, 0], ["Sc", "2a", 0, 0, 0.3], ["Ag", "2a", 0, 0, 0.6689]], "relaxed_in": "r²SCAN", "before_relaxation": {"source": "a calculated one from the Alexandria database", "space_group": "I4mm", "cell": {"a": 3.48, "c": 12.142}, "sites": [["Y", "2a", 0, 0, 0], ["Sc", "2a", 0, 0, 0.3018], ["Ag", "2a", 0, 0, 0.6677]]}}, "notes_on_the_results": {"notes": ["The magnetic order is undecided, since the lowest states are too close to rank with confidence."]}, "run_times": {"relaxation_and_ground_state": ["The learned potential PET-MAD, first guess at the structure, which DFT may not use (3 atoms): 15 s on 4 vCPUs (AMD EPYC).", "r²SCAN single point, 7 runs: from 6 s (3 atoms, 576 k-points, light settings) to 53 s (6 atoms, 288 k-points, spin-polarised, light settings) on 4 vCPUs, summing to 2.9 min.", "r²SCAN single point, 3 runs (spin-polarised): from 27 s (12 atoms, 144 k-points, light settings) to 32 s (6 atoms, 1,600 k-points) on 16 vCPUs (AMD EPYC), summing to 88 s.", "r²SCAN relaxation (3 atoms, 512 k-points, spin-polarised, 8 steps): 33 s on 4 vCPUs (AMD EPYC).", "r²SCAN relaxation, 4 runs (spin-polarised, 5 steps): from 11 s (6 atoms, 256 k-points) to 30 s (3 atoms, 3,087 k-points) on 16 vCPUs (AMD EPYC), summing to 81 s.", "r²SCAN single point, 3 runs (spin-polarised, light settings): from 32 s (3 atoms, 576 k-points) to 69 s (6 atoms, 288 k-points) on 4 vCPUs, summing to 2.7 min.", "r²SCAN single point with band energies (3 atoms, 3,200 k-points, bands at 283 k-points, spin-polarised): 19 s on 16 vCPUs (AMD EPYC).", "Together these used 76 vCPU-minutes."]}}